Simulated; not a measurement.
{"material": "amorphous SiO₂/largely crystalline HfO₂ with an oxide layer of 75% Ge and 25% In", "family": "dipole layers between amorphous silica and largely crystalline hafnia", "design": {"dopant": "In", "codopant": "Ge", "share": 75}, "added_cations_1e14_per_cm2": {"Ge": 5.44, "In": 1.81}, "method": "Learned potentials made this structure. NEP89 quenched the two films, and PET-MAD relaxed them, and then, with every mass set to 25 u, melted the middle of the stack at 5000 K, held it at 3200 K for 4.5 ps, cooled it to 1400 K in 9 ps and then to 100 K, and relaxed it. r²SCAN at 500 eV (PAW, Γ point, dipole correction) then relaxed it for up to 12 steps, towards 0.12 eV/Å. Atoms tagged 0 stayed where the potentials put them, and those tagged 2 moved as one body. The undoped stacks' and crystalline oxides' values were calculated beforehand in the DFT code, with the same PAW files. A threshold shift is the vacuum step of a blank, which is the same stack with a layer of HfO₂, less this stack's.", "check_against_measurements": "This method missed its check: for six elements, differences between mean shifts were 0.32 V off, where 0.25 was allowed and predicting no change gives 0.44. That supports a large change's direction, and not its size. The other quantities are unchecked. No measured shift was compared for Ge. No measured shift was compared for In.", "limits": "There is no silicon channel, gate metal or fixed charge, and the layer was put at the interface by hand. The potentials have no explicit long-range electrostatics. PET-MAD's energies favour large dipoles more than r²SCAN's do, so it probably exaggerates differences between layers. The slab's free faces can set its gap. The melt's height is fixed by an assumed volume for each oxide, which the added thickness mostly repeats.", "note": "This is one small glass. Its step scatters from glass to glass by 0.6 to 1.2 V, depending on the layer, so only the mean of many is a prediction. A state's shares are as the DFT code divides it among the atoms, and another division would give other shares.", "zero_of_the_shifts": "The blank only adds HfO₂ to HfO₂, which should shift nothing, yet its vacuum step lies 0.26 ± 0.05 V from that of the stack with no layer, for an unknown cause. So the zero of these shifts is unsure by about that much, and those from the blank were mostly more negative than the measured ones. This layer's mean shift is negative from the blank and positive from the stack with no layer, so the calculation doesn't show which way it moves a threshold.", "threshold_shift_of_all_cells_V": {"mean": -0.107, "standard_error": 0.071, "cells": 124, "mean_from_the_stack_with_no_layer": 0.168}, "r2SCAN": {"vacuum_step_hafnia_less_silica_eV": -0.763, "slab_gap_eV": 2.714, "highest_filled_state_shares": {"O": 0.95, "Si": 0.0, "Hf": 0.04, "Ge": 0.01, "In": 0.0}, "lowest_empty_state_shares": {"O": 0.52, "Si": 0.05, "Hf": 0.0, "Ge": 0.01, "In": 0.41}, "threshold_shift_V": -0.877, "largest_force_left_eV_per_angstrom": 0.075, "dopants": {"Ge": {"effective_coordination_number": 3.95, "oxygen_bond_angstrom": 1.761, "share_of_its_oxygens_on_Si": 0.25, "share_of_its_oxygens_on_Hf": 0.55}, "In": {"effective_coordination_number": 4.21, "oxygen_bond_angstrom": 2.121, "share_of_its_oxygens_on_Si": 0.5, "share_of_its_oxygens_on_Hf": 0.25}}, "Si_O_Si_bridges": 44, "oxygens_on_one_Si": 8, "O_O_bonds": 0}, "HSE06_on_that_structure": {"vacuum_step_hafnia_less_silica_eV": -0.844, "slab_gap_eV": 3.806}, "structure_from_the_learned_potentials": {"cell_angstrom": [10.5, 10.5, 29.0], "elements": "O O Si O Si O Si O O O O Si O Si O O Si O O O O O O Si O O O O Si O O O Si Si Si O O Si O O Si O Si O O Si Si O O Si O Si Si O Si Si O O O O O O O O O O O Si O O Si Si O O Hf Hf O O O Hf Hf O O O O Hf Hf O Hf O Hf Hf O O O O O O O Hf Hf O O O O O O O O O Hf Hf O O O Hf Hf O O Hf O Hf O O O O Hf O Hf Hf O Hf Hf O O O O O Hf O Hf O O O O O O O O O O O O O O O O Ge In Ge Ge In O Ge Ge Ge O", "tags": "00001100111011010101000000110000100001011011001110101111010001100100101011122122111212212221211121221111211112211212122221222111222112221212122111111111111111111111111", "positions_angstrom": [[2.664, 7.051, 7.44], [5.564, 3.476, 7.912], [6.219, 0.589, 6.941], [2.446, 10.055, 8.851], [3.999, 4.271, 11.754], [6.968, 10.01, 10.117], [6.163, 3.412, 6.411], [1.375, 8.033, 5.407], [6.939, 10.067, 12.743], [6.473, 6.463, 9.876], [10.218, 8.119, 12.05], [8.824, 4.387, 7.229], [9.203, 10.287, 17.13], [5.01, 3.042, 14.462], [7.292, 1.156, 8.054], [0.382, 5.543, 11.161], [5.41, 6.345, 5.918], [3.99, 7.329, 9.691], [6.736, 7.254, 5.608], [9.428, 10.138, 9.194], [0.376, 8.959, 7.659], [8.032, 5.595, 7.909], [9.531, 3.603, 8.469], [0.558, 3.048, 8.491], [3.46, 4.846, 8.49], [6.916, 9.828, 6.207], [4.747, 3.85, 13.11], [5.603, 1.626, 14.048], [0.179, 8.973, 6.06], [4.008, 6.889, 5.223], [3.392, 2.081, 8.512], [5.607, 4.732, 5.594], [0.892, 3.991, 11.363], [7.649, 8.38, 6.399], [3.836, 6.4, 8.367], [9.908, 4.815, 6.088], [5.872, 1.86, 5.944], [0.437, 9.585, 12.201], [5.21, 6.528, 7.516], [0.822, 7.894, 9.791], [9.286, 1.724, 12.142], [7.77, 8.082, 8.009], [5.204, 6.937, 10.74], [8.942, 6.883, 10.08], [9.162, 8.438, 5.761], [3.307, 0.58, 7.889], [7.787, 6.778, 8.971], [10.026, 0.332, 12.659], [10.311, 3.023, 12.132], [0.934, 4.253, 5.983], [2.386, 4.114, 12.001], [4.21, 3.451, 8.775], [8.076, 0.507, 9.45], [4.69, 0.175, 11.29], [0.457, 9.433, 9.18], [6.047, 9.807, 11.439], [0.987, 2.714, 5.361], [4.463, 3.474, 10.407], [1.383, 4.032, 7.512], [1.86, 5.415, 5.35], [4.829, 0.07, 7.637], [1.134, 3.164, 9.971], [8.555, 1.563, 10.658], [2.594, 0.757, 6.434], [7.766, 3.491, 6.43], [8.226, 1.944, 13.362], [0.278, 0.039, 5.554], [2.464, 6.873, 5.82], [5.525, 8.255, 11.585], [0.528, 1.597, 7.743], [10.367, 7.048, 10.799], [1.073, 1.298, 6.213], [3.768, 10.356, 15.795], [1.956, 4.87, 18.93], [8.787, 5.077, 19.63], [2.454, 8.725, 23.356], [0.983, 8.728, 21.962], [0.182, 8.691, 18.484], [8.954, 8.736, 21.755], [2.456, 1.723, 23.355], [8.934, 8.649, 19.589], [10.168, 0.125, 20.041], [7.662, 6.813, 19.703], [1.308, 10.476, 23.776], [10.086, 5.047, 18.086], [2.455, 5.221, 23.353], [10.371, 3.474, 22.24], [2.063, 7.125, 16.763], [7.708, 5.226, 23.34], [3.753, 6.974, 23.726], [5.118, 6.975, 22.25], [3.54, 1.57, 19.65], [3.751, 10.474, 23.731], [7.394, 4.853, 17.608], [9.202, 8.351, 14.668], [5.298, 8.854, 18.105], [8.954, 1.725, 21.758], [7.076, 1.711, 18.025], [0.986, 5.224, 21.957], [5.115, 10.475, 22.253], [3.648, 5.455, 19.685], [7.123, 10.498, 15.557], [4.812, 0.04, 20.199], [1.684, 4.418, 16.256], [3.7, 8.729, 21.77], [9.976, 3.454, 20.18], [1.649, 1.658, 16.811], [4.642, 3.398, 19.996], [3.108, 6.843, 14.449], [6.23, 8.726, 21.957], [5.119, 3.474, 22.25], [0.9, 3.444, 17.907], [2.548, 7.255, 19.48], [6.232, 1.723, 21.963], [10.157, 6.823, 20.113], [10.373, 6.975, 22.239], [3.865, 8.837, 19.579], [9.005, 6.978, 23.708], [6.562, 10.473, 23.775], [7.707, 8.726, 23.342], [8.958, 5.227, 21.755], [6.247, 7.03, 18.245], [1.308, 3.475, 23.777], [9.003, 10.478, 23.718], [3.704, 1.722, 21.769], [1.744, 2.158, 19.279], [0.672, 0.275, 18.163], [4.34, 1.977, 17.759], [7.709, 1.724, 23.346], [10.37, 10.478, 22.243], [3.752, 3.471, 23.726], [7.018, 10.206, 17.518], [8.649, 1.745, 19.614], [6.232, 5.226, 21.956], [6.563, 3.479, 23.771], [1.31, 6.972, 23.771], [4.993, 7.056, 20.09], [9.002, 3.477, 23.711], [0.864, 6.71, 18.372], [3.704, 5.221, 21.769], [6.0, 3.404, 18.321], [0.986, 1.726, 21.961], [6.564, 6.977, 23.769], [7.721, 10.319, 19.53], [2.585, 10.244, 18.876], [0.947, 9.637, 16.092], [9.915, 1.989, 18.071], [4.947, 5.266, 18.2], [0.895, 10.168, 10.682], [1.938, 9.436, 12.848], [7.814, 8.351, 17.825], [5.978, 3.838, 15.557], [4.527, 5.799, 11.621], [6.17, 6.775, 16.202], [7.399, 3.509, 19.793], [9.897, 7.135, 16.697], [0.517, 6.039, 14.346], [1.97, 5.917, 15.428], [2.977, 9.765, 10.934], [6.948, 5.283, 15.912], [9.534, 6.624, 15.0], [2.65, 8.746, 15.202], [8.287, 5.423, 14.784], [7.082, 0.75, 14.013], [9.844, 8.918, 16.254], [3.311, 1.437, 16.324], [3.613, 2.738, 15.201]]}, "structure_after_r2SCAN": {"cell_angstrom": [10.5, 10.5, 29.0], "elements": "O O Si O Si O Si O O O O Si O Si O O Si O O O O O O Si O O O O Si O O O Si Si Si O O Si O O Si O Si O O Si Si O O Si O Si Si O Si Si O O O O O O O O O O O Si O O Si Si O O Hf Hf O O O Hf Hf O O O O Hf Hf O Hf O Hf Hf O O O O O O O Hf Hf O O O O O O O O O Hf Hf O O O Hf Hf O O Hf O Hf O O O O Hf O Hf Hf O Hf Hf O O O O O Hf O Hf O O O O O O O O O O O O O O O O Ge In Ge Ge In O Ge Ge Ge O", "tags": "00001100111011010101000000110000100001011011001110101111010001100100101011122122111212212221211121221111211112211212122221222111222112221212122111111111111111111111111", "positions_angstrom": [[2.664, 7.051, 7.44], [5.564, 3.476, 7.912], [6.219, 0.589, 6.941], [2.446, 10.055, 8.851], [3.943, 4.313, 11.722], [6.882, 9.997, 10.027], [6.163, 3.412, 6.411], [1.375, 8.033, 5.407], [6.944, 10.119, 12.604], [6.414, 6.47, 9.846], [10.156, 8.115, 12.017], [8.824, 4.387, 7.229], [8.905, 10.267, 16.917], [4.845, 3.001, 14.334], [7.292, 1.156, 8.054], [0.328, 5.511, 11.122], [5.41, 6.345, 5.918], [3.958, 7.379, 9.654], [6.736, 7.254, 5.608], [9.348, 10.089, 9.172], [0.376, 8.959, 7.659], [8.032, 5.595, 7.909], [9.531, 3.603, 8.469], [0.558, 3.048, 8.491], [3.46, 4.846, 8.49], [6.916, 9.828, 6.207], [4.724, 3.967, 13.074], [5.49, 1.65, 13.811], [0.179, 8.973, 6.06], [4.008, 6.889, 5.223], [3.392, 2.081, 8.512], [5.607, 4.732, 5.594], [0.847, 3.974, 11.356], [7.649, 8.38, 6.399], [3.836, 6.4, 8.367], [9.908, 4.815, 6.088], [5.872, 1.86, 5.944], [0.36, 9.581, 12.155], [5.21, 6.528, 7.516], [0.73, 7.847, 9.762], [9.231, 1.717, 12.127], [7.77, 8.082, 8.009], [5.157, 6.97, 10.712], [8.86, 6.857, 10.116], [9.162, 8.438, 5.761], [3.307, 0.58, 7.889], [7.747, 6.772, 8.968], [9.962, 0.322, 12.627], [10.268, 3.001, 12.108], [0.934, 4.253, 5.983], [2.341, 4.115, 11.99], [4.21, 3.451, 8.775], [8.026, 0.493, 9.438], [4.628, 0.192, 11.239], [0.347, 9.383, 9.186], [5.985, 9.827, 11.364], [0.987, 2.714, 5.361], [4.442, 3.486, 10.405], [1.383, 4.032, 7.512], [1.86, 5.415, 5.35], [4.829, 0.07, 7.637], [1.125, 3.149, 9.97], [8.511, 1.538, 10.641], [2.594, 0.757, 6.434], [7.766, 3.491, 6.43], [8.174, 1.954, 13.342], [0.278, 0.039, 5.554], [2.464, 6.873, 5.82], [5.481, 8.277, 11.559], [0.528, 1.597, 7.743], [10.301, 7.013, 10.799], [1.073, 1.298, 6.213], [3.496, 10.299, 15.527], [1.677, 4.844, 18.597], [8.488, 5.067, 19.312], [2.137, 8.714, 23.042], [0.667, 8.717, 21.648], [-0.083, 8.672, 18.191], [8.637, 8.725, 21.441], [2.139, 1.712, 23.041], [8.657, 8.657, 19.283], [9.864, 0.112, 19.727], [7.365, 6.809, 19.438], [0.991, 10.465, 23.462], [9.805, 5.026, 17.768], [2.138, 5.21, 23.039], [10.055, 3.463, 21.926], [1.76, 7.085, 16.435], [7.392, 5.216, 23.026], [3.436, 6.963, 23.412], [4.801, 6.964, 21.936], [3.233, 1.554, 19.347], [3.435, 10.463, 23.417], [7.134, 4.919, 17.404], [8.845, 8.329, 14.431], [4.991, 8.836, 17.819], [8.638, 1.714, 21.444], [6.788, 1.701, 17.758], [0.67, 5.213, 21.643], [4.799, 10.464, 21.938], [3.351, 5.432, 19.374], [6.838, 10.458, 15.378], [4.506, 0.025, 19.882], [1.407, 4.359, 15.911], [3.384, 8.718, 21.456], [9.68, 3.448, 19.86], [1.363, 1.625, 16.487], [4.33, 3.38, 19.673], [2.777, 6.785, 14.113], [5.913, 8.715, 21.642], [4.802, 3.463, 21.935], [0.603, 3.426, 17.59], [2.257, 7.228, 19.162], [5.915, 1.712, 21.649], [9.861, 6.808, 19.793], [10.056, 6.964, 21.924], [3.548, 8.827, 19.279], [8.688, 6.968, 23.394], [6.245, 10.462, 23.46], [7.39, 8.716, 23.027], [8.641, 5.216, 21.441], [5.958, 7.008, 17.992], [0.991, 3.464, 23.462], [8.686, 10.467, 23.404], [3.387, 1.711, 21.455], [1.437, 2.118, 18.955], [0.378, 0.269, 17.85], [4.057, 1.926, 17.461], [7.393, 1.713, 23.032], [10.053, 10.467, 21.929], [3.435, 3.46, 23.411], [6.651, 10.179, 17.325], [8.351, 1.744, 19.303], [5.915, 5.216, 21.641], [6.246, 3.468, 23.457], [0.994, 6.962, 23.457], [4.688, 7.044, 19.777], [8.686, 3.466, 23.397], [0.573, 6.688, 18.074], [3.387, 5.21, 21.455], [5.711, 3.392, 18.02], [0.669, 1.715, 21.647], [6.247, 6.966, 23.455], [7.41, 10.305, 19.273], [2.293, 10.227, 18.551], [0.622, 9.605, 15.781], [9.616, 1.992, 17.753], [4.658, 5.25, 17.901], [0.825, 10.145, 10.635], [1.866, 9.425, 12.783], [7.504, 8.343, 17.55], [5.741, 3.744, 15.532], [4.43, 5.841, 11.551], [5.859, 6.75, 15.924], [7.1, 3.5, 19.502], [9.582, 7.115, 16.436], [0.172, 6.004, 14.072], [1.657, 5.87, 15.106], [2.929, 9.752, 10.892], [6.674, 5.274, 15.7], [9.21, 6.61, 14.749], [2.354, 8.693, 14.942], [7.982, 5.374, 14.544], [6.97, 0.777, 13.892], [9.519, 8.902, 16.01], [3.028, 1.376, 16.042], [3.39, 2.648, 14.899]]}, "run_times": ["melt and quench of 2 cells with the learned potential PET-MAD, 64 runs (167 atoms): 2,345 to 8,513 s each on 4 vCPUs (AMD EPYC, Intel Xeon).", "r²SCAN relaxation, 126 runs (167 atoms): 116 to 744 s each on 16 vCPUs (AMD EPYC, Intel Xeon).", "HSE06 single point, 4 runs (167 atoms): 436 to 985 s each on 16 vCPUs (AMD EPYC, Intel Xeon).", "r²SCAN relaxation (167 atoms): 988 s on 16 vCPUs (Intel Xeon)."]}